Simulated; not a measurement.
{"material": "amorphous In₅₀Sn₂₄Zn₁₇Al₉ oxide", "family": "amorphous oxide semiconductors", "design": {"base": "In", "second": "Zn", "second_percent": 17, "third": "Sn", "third_percent": 24, "fourth": "Al", "fourth_percent": 9}, "nominal_atomic_percent": {"Al": 3.55, "In": 19.72, "O": 60.55, "Sn": 9.47, "Zn": 6.71}, "method": "One cell of this glass, which learned potentials quenched from the melt and DFT then relaxed. One cell's values scatter about the glass's. Springs kept the hot anions from pairing. So fast a quench leaves more disorder than a real glass has, and the composition may really crystallise or unmix. VASP then calculated the cells in r²SCAN+rVV10 at one k-point, without spin. A cell counts as relaxed if no force is over 0.15 eV/Å. A learned potential proposes how the ions follow a strain or a field, and directions in which it slides are pinned. That can leave one cell's modulus a fifth too high. The moduli are Voigt's averages, an upper bound. Neighbours are counted within 1.32 times the cation's usual distance to its three nearest anions, and their means are over the cations. The mean bond length averages each kind of bond's median. The formation energy is from the elements' crystals and molecules, whose runs had their own cutoff and k-meshes, with no correction. The electrons' responses are plain r²SCAN's. ε∞ is from our DFT code, by perturbation theory on a 3×3×3 mesh, with the cells as VASP had relaxed them. The ions' part of κ is VASP's, with Born charges from a finite field at one k-point. The spectrum is VASP's, of independent electrons on a 3×3×3 mesh, with the empty bands raised by HSE06's shift. Tauc's line is fitted where α is 30,000 to 200,000 per cm, and no gap is given where it ends well below the cells' lowest transitions. The index is at 633 nm, from our DFT code's ε∞, with that spectrum's dispersion.", "check_against_measurements": {"summary": "Against measurements on dense films and bulk glasses of oxides and oxynitrides, this method's mean error, and its root-mean-square error in a change, were: density 1% low and 5% (45 cases); Young's modulus 18% low and 21% (29 cases); index 1% high and 3% (34 cases); dielectric constant κ 3% low and 37% (76 cases); Tauc gap 13% low and 23% (31 cases, and 1 with no value). Over amorphous materials of all sorts, they were 1% high and 2% for 50 bond lengths, and 1% high and 13% for 53 coordination numbers. No formation energy or thermal conductivity was compared. Those cases had ε∞ from VASP's finite field at one k-point, so the index and κ with our DFT code's ε∞ haven't been compared with measurements.", "properties": {"density": {"bar": "met", "least_change_taken_as_resolved": "12%"}, "Young's modulus": {"bar": "missed, with an error in a change of 21% (23% among films), against a bar of 11% and 64% for predicting no change", "least_change_taken_as_resolved": "26%"}, "refractive index": {"bar": "missed, with an error in a change of 4.1% among films, against a bar of 3.5% and 19% for predicting no change", "least_change_taken_as_resolved": "7%"}, "dielectric constant κ": {"bar": "missed, with an error in a change of 37% (45% among films), against a bar of 15% and 90% for predicting no change", "least_change_taken_as_resolved": "57%"}, "mean bond length": {"bar": "missed, with an error in a change of 2.7% among films, against a bar of 2% and 22% for predicting no change", "least_change_taken_as_resolved": "4%"}, "mean coordination number": {"bar": "missed, with an error in a change of 13% (15% among films), against a bar of 10% and 69% for predicting no change", "least_change_taken_as_resolved": "17%"}}}, "atoms_in_the_cell": {"Al": 3, "In": 19, "O": 59, "Sn": 10, "Zn": 6}, "density_g_per_cm3": 6.303, "youngs_modulus_gpa": 103.631, "mean_coordination": 5.447, "mean_bond_length_angstrom": 2.095, "formation_energy_ev_per_atom": -1.856, "static_dielectric_constant": 13.987, "refractive_index": 2.092, "bulk_modulus_gpa": 111.017, "shear_modulus_gpa": 38.541, "electronic_dielectric_constant": 4.165, "hse06_gap_between_levels_at_gamma_ev": 2.471, "failures": [], "structure_from_the_learned_potential": {"cubic_cell_side_angstrom": 10.815, "positions_angstrom": {"Al": [[9.583, 6.703, 5.371], [1.692, 9.692, 9.838], [7.961, 4.043, 6.316]], "In": [[1.004, 9.851, 1.872], [1.56, 4.65, 8.964], [4.347, 7.128, 9.16], [0.242, 1.943, 2.783], [7.117, 8.385, 10.723], [1.802, 7.437, 6.864], [7.993, 10.041, 6.898], [5.273, 1.482, 2.674], [2.994, 6.951, 3.488], [3.976, 4.813, 6.637], [3.019, 1.901, 7.732], [2.975, 10.807, 4.957], [4.165, 9.255, 0.855], [7.286, 6.713, 7.776], [4.788, 10.307, 8.42], [1.926, 6.865, 0.592], [0.468, 3.861, 5.937], [9.206, 0.362, 10.057], [6.277, 2.52, 9.246]], "O": [[6.349, 6.672, 9.635], [7.314, 1.783, 2.384], [5.632, 7.541, 1.387], [4.141, 2.745, 1.588], [6.674, 0.809, 7.907], [7.9, 9.056, 2.933], [6.529, 8.595, 7.033], [1.636, 1.18, 6.308], [7.603, 10.459, 0.368], [2.635, 8.358, 2.041], [9.877, 0.056, 6.461], [9.2, 4.749, 0.352], [6.88, 4.892, 2.373], [4.892, 2.99, 7.399], [4.579, 1.313, 9.782], [9.369, 3.21, 5.728], [9.277, 8.405, 5.679], [4.025, 9.004, 4.487], [2.896, 8.341, 10.162], [9.511, 0.585, 3.791], [0.307, 6.102, 5.98], [7.188, 0.436, 5.239], [9.153, 6.312, 8.563], [0.517, 8.802, 0.124], [2.457, 10.731, 0.487], [4.389, 1.64, 4.492], [1.347, 0.228, 3.582], [7.564, 4.002, 8.045], [0.581, 6.159, 10.019], [9.426, 3.316, 2.686], [6.786, 3.228, 5.301], [1.528, 2.729, 1.338], [10.72, 8.662, 3.157], [3.227, 6.522, 5.464], [8.92, 7.591, 0.477], [1.397, 5.855, 2.362], [10.122, 0.443, 1.283], [3.828, 8.436, 7.465], [1.34, 9.32, 5.804], [8.137, 5.776, 5.956], [5.985, 7.197, 4.315], [4.041, 5.281, 2.764], [8.359, 2.359, 10.148], [9.286, 6.229, 3.661], [2.271, 3.748, 6.878], [10.659, 3.785, 8.188], [3.719, 5.753, 10.769], [2.575, 10.646, 8.566], [5.275, 10.31, 2.217], [2.407, 2.879, 9.463], [0.753, 8.606, 8.351], [5.454, 6.137, 6.97], [4.283, 0.388, 6.657], [5.356, 9.154, 9.941], [2.836, 6.019, 8.111], [1.059, 3.592, 3.928], [6.27, 3.904, 0.091], [0.283, 0.232, 9.326], [8.716, 9.223, 8.952]], "Sn": [[9.128, 4.324, 9.28], [2.991, 1.874, 0.223], [7.952, 3.511, 1.292], [0.783, 10.571, 7.438], [5.305, 5.457, 1.178], [5.783, 1.615, 6.051], [4.955, 7.86, 5.893], [10.096, 7.757, 9.644], [10.419, 9.808, 4.741], [8.324, 10.812, 2.191]], "Zn": [[8.373, 1.992, 4.569], [9.232, 7.679, 2.348], [10.582, 4.914, 2.888], [5.976, 8.698, 3.119], [2.553, 3.998, 2.528], [7.28, 5.865, 3.959]]}}, "structure_relaxed_by_dft": {"cubic_cell_side_angstrom": 10.803, "positions_angstrom": {"Al": [[9.572, 6.689, 5.365], [1.695, 9.678, 9.819], [7.957, 4.039, 6.324]], "In": [[1.001, 9.83, 1.871], [1.575, 4.646, 8.957], [4.346, 7.11, 9.143], [0.244, 1.927, 2.782], [7.103, 8.363, 10.733], [1.794, 7.43, 6.856], [7.971, 10.068, 6.862], [5.26, 1.485, 2.683], [2.968, 6.93, 3.478], [3.983, 4.819, 6.609], [3.033, 1.903, 7.727], [2.97, 10.8, 4.951], [4.16, 9.239, 0.858], [7.289, 6.754, 7.759], [4.8, 10.279, 8.393], [1.916, 6.852, 0.591], [0.474, 3.819, 5.94], [9.201, 0.355, 10.047], [6.273, 2.531, 9.22]], "O": [[6.353, 6.666, 9.618], [7.299, 1.777, 2.382], [5.605, 7.515, 1.391], [4.153, 2.761, 1.574], [6.685, 0.828, 7.876], [7.884, 9.025, 2.917], [6.493, 8.638, 7.033], [1.622, 1.204, 6.302], [7.605, 10.434, 0.368], [2.632, 8.35, 2.044], [9.866, 0.054, 6.458], [9.213, 4.733, 0.379], [6.867, 4.863, 2.38], [4.9, 3.008, 7.387], [4.583, 1.312, 9.754], [9.354, 3.197, 5.726], [9.251, 8.392, 5.669], [4.037, 9.011, 4.472], [2.893, 8.321, 10.145], [9.493, 0.577, 3.794], [0.307, 6.085, 5.979], [7.162, 0.469, 5.18], [9.137, 6.295, 8.563], [0.517, 8.791, 0.12], [2.461, 10.714, 0.484], [4.355, 1.676, 4.487], [1.355, 0.229, 3.573], [7.566, 3.981, 8.052], [0.575, 6.146, 10.001], [9.393, 3.284, 2.712], [6.762, 3.274, 5.287], [1.531, 2.702, 1.337], [10.723, 8.629, 3.169], [3.224, 6.519, 5.451], [8.918, 7.576, 0.48], [1.384, 5.845, 2.361], [10.116, 0.428, 1.287], [3.803, 8.437, 7.452], [1.341, 9.318, 5.794], [8.132, 5.771, 5.968], [5.999, 7.187, 4.339], [4.035, 5.268, 2.779], [8.354, 2.354, 10.16], [9.264, 6.202, 3.663], [2.284, 3.745, 6.866], [10.659, 3.771, 8.188], [3.702, 5.723, 10.756], [2.58, 10.631, 8.548], [5.276, 10.305, 2.212], [2.41, 2.876, 9.458], [0.749, 8.599, 8.341], [5.449, 6.153, 6.981], [4.286, 0.397, 6.64], [5.353, 9.149, 9.937], [2.839, 6.012, 8.093], [1.056, 3.572, 3.926], [6.268, 3.906, 0.08], [0.29, 0.238, 9.319], [8.7, 9.196, 8.925]], "Sn": [[9.134, 4.32, 9.287], [3.002, 1.866, 0.221], [7.942, 3.496, 1.289], [0.787, 10.569, 7.43], [5.289, 5.428, 1.184], [5.775, 1.64, 6.026], [4.939, 7.862, 5.886], [10.083, 7.748, 9.627], [10.406, 9.795, 4.739], [8.309, 10.789, 2.196]], "Zn": [[8.352, 2.076, 4.455], [9.227, 7.651, 2.353], [10.564, 4.898, 2.911], [5.952, 8.691, 3.141], [2.545, 3.987, 2.524], [7.254, 5.819, 3.981]]}}, "run_times": ["r²SCAN response to a field in our DFT code, 4 runs (97 to 101 atoms): 26 to 34 s each on one H100."]}